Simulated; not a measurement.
{"formula": "La3Ni2In7", "space_group": "Cmmm", "property": "orbital make-up of the electronic states", "method": {"name": "r²SCAN, with Löwdin's projections of the states", "program": "our DFT code", "known_error": "In our tests on 61 crystals, our DFT code and VASP agreed within 0.05 eV on a centre and 1 point on a share nine times in ten, but another choice of orbitals often changes a share by 10 to 60% of itself, and typically moves a centre by 0.1 eV, or by 0.3 for an early metal's d and 0.7 for a metal's p."}, "notes": ["Our DFT code projects the states on free atoms' orbitals, made orthogonal by Löwdin's method, and our own script averages over energy, so counts and shares are approximate.", "A shell's centre is the mean energy of the middle 80% of its filled states, over all its element's atoms, and its marks are the means around their 10% and 90% points. Its count includes its share of the bonds, so a formally empty shell has one too.", "Energies are from the Fermi level, and states are counted down to −12 eV, or −17 for La 5d, In 5s and In 5p. A shell may have gaps between its marks, so its centre is a mean and needn't be a level. Weight in a distant band can pull a mark far out, and the centre too.", "Densities of states are of both spins, and are converged to about 5%, except beside narrow peaks and in dips. Those at the Fermi level are averaged over about 0.1 eV, so beside a steep edge they take in its tail.", "The rest of the states lies in shells that aren't named, such as most elements' outer s, or in no orbital, as between the atoms. Most metals' empty p shells aren't projected on, so their neighbours' counts and shares take in part of that weight.", "The d shell of La is wide enough to take in part of the neighbours' states, so its weight in the filled states and at the Fermi level can be too high.", "The f shell of La is empty in the free atom, so its count is mixed in from other states, and its weight in the filled states and at the Fermi level depends much on the projection.", "These states are calculated without spin–orbit coupling, which would split In 5p."], "structure": {"cell": {"a": 4.637, "b": 27.92, "c": 4.621}, "sites": [["La", "2a", 0, 0, 0], ["La", "4j", 0, 0.3186, 0.5], ["Ni", "4i", 0, 0.1291, 0], ["In", "2c", 0.5, 0, 0.5], ["In", "4i", 0, 0.2198, 0], ["In", "4i", 0, 0.4119, 0], ["In", "4j", 0, 0.0884, 0.5]], "relaxed_in": "r²SCAN", "starting_structure": "a calculated one from the Open Quantum Materials Database"}, "values": {"filled_shells": {"La 5d": {"electrons_per_atom": 2.2, "centre_eV": -1.91, "lower_mark_eV": -5.7, "upper_mark_eV": -0.3}, "La 4f": {"electrons_per_atom": 0.1, "centre_eV": -1.31, "lower_mark_eV": -3.9, "upper_mark_eV": -0.2}, "Ni 3d": {"electrons_per_atom": 8.9, "centre_eV": -1.67, "lower_mark_eV": -2.4, "upper_mark_eV": -0.9}, "In 5s": {"electrons_per_atom": 1.1, "centre_eV": -5.42, "lower_mark_eV": -7.6, "upper_mark_eV": -2.5}, "In 5p": {"electrons_per_atom": 2.0, "centre_eV": -2.26, "lower_mark_eV": -6.2, "upper_mark_eV": -0.4}}, "states_at_the_fermi_level_per_eV_per_atom": 0.57, "mean_states_per_eV_per_atom_in_ranges_from_the_fermi_level": {"−1.5 to 0 eV": 0.9, "−0.3 to 0 eV": 0.59, "0 to 0.3 eV": 0.59, "0 to 1.5 eV": 0.5}, "shares_at_the_fermi_level_percent": {"In 5p": 39, "La 5d": 35, "Ni 3d": 16, "In 5s": 4, "La 4f": 4, "the rest": 3}, "states_at_the_fermi_level_per_eV_per_atom_of_its_element": {"La 5d": 0.79, "La 4f": 0.08, "Ni 3d": 0.55, "In 5s": 0.037, "In 5p": 0.38}}, "ground_state": {"method": "r²SCAN", "program": "our DFT code", "energy_above_hull_meV_per_atom": 21, "magnetic_order": "none"}, "notes_on_the_results": {"notes": ["Within 1.5 eV of the Fermi level the density of states, per eV and atom and averaged over about 0.1 eV, is highest (1.46) at the lower end of that range. Within 1.5 eV of the Fermi level it is lowest (0.32) at +1.10 eV."]}, "run_times": {"this_property": ["Our DFT code, r²SCAN single point with density of states (12 atoms, 8×8×8 k-mesh, 14×14×14 k-mesh for the density of states): 2.0 min on 16 vCPUs (AMD EPYC)."]}}